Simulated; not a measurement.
{"formula": "TaNb6Rh2", "space_group": "C2/m", "property": "plasma frequency and Fermi velocity", "method": {"name": "r²SCAN", "program": "The DFT code and BoltzTraP2 26.3.1", "known_error": "In our tests on 28 metals, its plasma frequencies missed the measured ones by 13% in the median and were mostly too high, most of all in the magnets Fe and FeSn, at 1.7 and 2.6 times the measured."}, "notes": ["BoltzTraP2 interpolated the bands from 8010 irreducible k-points. The sums over the Fermi surface are at 300 K, without spin–orbit coupling. The plasma frequency is Drude's, unscreened. All electrons are taken to have one mean free path λ, which isn't calculated. Correlations that make electrons heavier are left out."], "values": {"plasma_frequency_eV": 4.07, "rms_fermi_velocity_1e5_m_per_s": 3.87, "resistivity_times_mean_free_path_1e-16_ohm_m2": 12.9, "lowest_plasma_frequency_eV": 3.97, "highest_plasma_frequency_eV": 4.12, "resistivity_times_mean_free_path_along_best_axis_1e-16_ohm_m2": 12.3, "resistivity_times_mean_free_path_along_worst_axis_1e-16_ohm_m2": 13.6}, "structure": {"cell": {"a": 10.147, "b": 3.319, "c": 9.608, "beta": 108.81}, "sites": [["Ta", "2a", 0, 0, 0], ["Nb", "4i", 0.0032, 0, 0.67], ["Nb", "4i", 0.3307, 0, 0.1104], ["Nb", "4i", 0.332, 0, 0.4451], ["Rh", "4i", 0.3371, 0, 0.7818]], "relaxed_in": "r²SCAN", "starting_structure": "a calculated one from the Alexandria database"}, "ground_state": {"method": "r²SCAN", "program": "dft", "energy_above_hull_meV_per_atom": 63, "magnetic_order": "none"}, "notes_on_the_results": {"notes": ["The plasma frequency is 4.12 eV at 5° from a, 4.11 along b and 3.97 at 5° from the normal to the ab plane, with a root mean square of 4.07. On their own k-mesh, these sums have 0.72 states per eV and atom at the Fermi level.", "The resistivity times λ is 12.3 × 10⁻¹⁶ Ω m² along b, 12.8 normal to the bc plane and 13.6 along c, with a harmonic mean of 12.9."]}, "run_times": {"this_property": ["r²SCAN single point with band energies, 16 runs (9 atoms, 288 k-points): from 8 s (bands at 132 k-points) to 27 s (bands at 1,335 k-points) on 16 vCPUs, summing to 5.1 min.", "BoltzTraP2, band interpolation and Boltzmann transport, 4 runs (9 atoms, 7 bands): from 3 s (132 irreducible k-points) to 48 s (2,881 irreducible k-points) on 4 vCPUs (AMD EPYC), summing to 63 s.", "BoltzTraP2, band interpolation and Boltzmann transport (9 atoms, 7 bands, 8,010 irreducible k-points): 2.9 min on 32 vCPUs (AMD EPYC).", "Together these used 3.0 vCPU-hours."]}}